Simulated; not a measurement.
{"formula": "LiBaF3", "space_group": "Pm-3m", "property": "the electronic and static permittivities, Born charges and optical vibrations at Γ", "method": {"name": "the dielectric response, starting from the crystal as relaxed in PBE0", "program": "our DFT code", "run_in": "PBE0", "as_run": ["Our DFT code calculated the response to a field and the vibrations at Γ by perturbation theory in PBE0, for the relaxed crystal."], "by_quantity": ["birefringence: PBE0, of the electrons alone, at long wavelengths; in size", "refractive index: PBE0, of the electrons alone, at long wavelengths"], "in_general": "Perturbation theory gives the electronic permittivity and, except in most magnets, the Born charges. Where it can't take the ground state's functional, another stands in. Harmonic vibrations give the ions' part. Against measurements, r²SCAN's electronic permittivity was typically 5% off (HSE06's 2%), at worst 31% high or 66% low, and the top frequency 3%. Across 120 crystals, r²SCAN's static permittivity was typically 4% off below 20, and 21% above. Our DFT code gives the electrons' response and force constants. A repeat uses VASP. Our own scripts take slopes where runs give only forces or Berry phases, impose symmetry and sum rules, find the modes, and apply Gonze and Lee's formulas."}, "notes": ["Our DFT code calculated the response to a field and the vibrations at Γ by perturbation theory in PBE0, for the relaxed crystal."], "structure": {"cell": {"a": 3.992}, "sites": [["Li", "1a", 0, 0, 0], ["Ba", "1b", 0.5, 0.5, 0.5], ["F", "3d", 0.5, 0, 0]], "relaxed_in": "PBE0", "starting_structure": "a calculated one from the Materials Project"}, "values": {"electronic_permittivity": 2.43, "static_permittivity": 15.6, "refractive_index": 1.558, "birefringence": 0, "lowest_optical_vibration_at_Γ_in_cm⁻¹": 123, "highest_vibration_at_Γ_without_the_longitudinal_shift_in_cm⁻¹": 362, "highest_vibration_at_Γ_with_the_longitudinal_shift_in_cm⁻¹": 493}, "notes_on_the_results": {"notes": ["Electronic permittivity ε∞, with the ions held: 2.43. Well below the gap and above the vibrations, the mean gives a refractive index of 1.558.", "Born charges in e, as means over directions: Li +1.06, Ba +2.71, F −1.26 (principal values −1.36, −1.36 and −1.04).", "Static permittivity, with the ions free and the cell held: 15.6. Of the 13.1 that the ions add to the mean, 11.7 comes from the vibration at 123 cm⁻¹ (kinetic energy 67% F and 31% Ba) and 1.41 from that at 362 cm⁻¹ (93% Li). The polar vibrations' mean frequency, weighted by what each adds and taken over inverse squares, is 129 cm⁻¹.", "Optical vibrations at Γ, without the longitudinal shift, in cm⁻¹: 123* (×3), 183 (×3), 320* (×3), 362* (×3). Those marked * are infrared-active. The lowest one's kinetic energy is 67% F and 31% Ba, and the highest one's 93% Li. With the field that a long polar wave brings, the highest frequency in any direction is 493 cm⁻¹, and that vibration's kinetic energy is 65% Li and 32% F."]}, "run_times": {"this_calculation": ["Our DFT code, PBE0 DFPT Γ-point phonons with their ground state (5 atoms, 128 k-points): 44 s on 16 vCPUs (AMD EPYC).", "Our DFT code, PBE0 single point (5 atoms, 54 k-points): 3 s on 16 vCPUs (AMD EPYC).", "Our DFT code, PBE0 DFPT permittivity and Born charges with their ground state (5 atoms, 54 k-points): 25 s on 16 vCPUs (AMD EPYC).", "Together these used 19 vCPU-minutes."]}}